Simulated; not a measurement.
{"formula": "Sc3InS", "space_group": "Pm-3m", "property": "Bader charges", "method": {"name": "r²SCAN, with Bader's analysis of the density", "program": "our DFT code", "known_error": "In our tests on over 100 crystals, our DFT code's and VASP's mean charges of an element differed by 0.01 e in the median, and by about 0.3 e at most, in perchlorates, where our DFT code's match a calculation with all the electrons."}, "notes": ["A Bader charge is not an oxidation state: in a salt it's usually smaller, and in an alloy it also counts how the atoms share the space.", "Our own script averages the atoms' charges, and gives any maximum of the density on a bond between two like atoms of a non-metal or metalloid to those atoms.", "Electrons between the atoms, as in an electride, count as an atom's unless the density has a maximum there."], "structure": {"cell": {"a": 4.804}, "sites": [["Sc", "3c", 0, 0.5, 0.5], ["In", "1a", 0, 0, 0], ["S", "1b", 0.5, 0.5, 0.5]], "relaxed_in": "r²SCAN", "starting_structure": "a calculated one from the Alexandria database"}, "values": {"mean_charges_e": {"Sc": 1.39, "In": -1.96, "S": -2.2}, "mean_basin_volumes_Å3": {"Sc": 13.6, "In": 44.7, "S": 25.3}}, "ground_state": {"method": "r²SCAN", "program": "our DFT code", "energy_above_hull_meV_per_atom": 112, "magnetic_order": "none"}, "notes_on_the_results": {"notes": ["The remaining notes are on the crystal's structure and ground state.", "Another structure of this formula, one from Alexandria in space group Pnma, lies 104 meV per atom below the crystal."]}, "run_times": {"this_property": ["Our DFT code, r²SCAN single point with Bader charges (5 atoms, 864 k-points): 5 s on 4 vCPUs (AMD EPYC)."]}}